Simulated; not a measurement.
{"formula": "Bi3GaTe6", "space_group": "Cmc2_1", "property": "refractive index and optical absorption", "method": {"name": "r²SCAN with spin–orbit coupling, by independent particles, with the shift that would give HSE06's gap without the coupling, and without excitons, local fields or phonons", "program": "dft", "known_error": "In our tests it missed 15 measured gaps of compounds of Tl, Pb or Bi by 0.4 eV on average, mostly too low, and eight refractive indices were 4% too high."}, "notes": ["Each transition is smeared by 0.1 eV, which limits how well an onset is placed.", "The remaining notes are on the crystal's structure and ground state.", "The ground state's band edges weren't searched for again with spin–orbit coupling, so its gap with that may be too wide. The ground state's two gaps alone don't show whether spin–orbit coupling has inverted the bands.", "Without spin–orbit coupling, the gap in r²SCAN+rVV10 of a compound of Pb, Bi or Po can be far wider than the real one, as it is in PbTe and Bi₂Te₃.", "With spin–orbit coupling a gap in r²SCAN+rVV10 is usually too narrow, unless the bands are inverted, so it needn't be nearer the real one than the gap without."], "caution": "Some of these results are doubtful; see the notes after them.", "structure": {"cell": {"a": 12.314, "b": 15.236, "c": 7.264}, "sites": [["Bi", "4a", 0, 0.0866, 0], ["Bi", "8b", 0.1815, 0.3962, 0.1365], ["Ga", "4a", 0, 0.3033, 0.6771], ["Te", "4a", 0, 0.2762, 0.3264], ["Te", "4a", 0, 0.4586, 0.8352], ["Te", "8b", 0.1675, 0.0411, 0.3157], ["Te", "8b", 0.1652, 0.2297, 0.8521]], "relaxed_in": "r²SCAN+rVV10", "starting_structure": "a guess, made by putting other elements into a known structure and scaling its cell"}, "values": {"refractive_index_at_long_wavelengths": 5.47, "electronic_permittivity": 30.0, "refractive_index_at_589_nm": 3.52, "refractive_index_at_589_nm_by_polarisation": {"along a": 3.41, "along b": 3.59, "along c": 3.6}, "birefringence_at_long_wavelengths": 1.107, "birefringence_at_589_nm": 0.19, "abbe_number": null, "onset_of_direct_absorption_at_1_per_μm_eV": 0.58, "onset_above_band_gap_eV": 0.2, "onset_of_direct_absorption_at_10_per_μm_eV": 0.75, "direct_absorption_at_589_nm_per_μm": 62, "efficiency_of_an_ideal_solar_cell_0.5_μm_thick_by_direct_absorption_percent": 8.2}, "ground_state": {"method": "r²SCAN+rVV10", "program": "dft", "energy_above_hull_meV_per_atom": 108, "magnetic_order": "none"}, "notes_on_the_results": {"notes": ["Every transition is moved up by 0.17 eV, which without the coupling would make the least direct gap 0.95 eV, as in HSE06. The coupling narrows r²SCAN's least direct gap by 0.37 eV, to 0.41 eV, which the shift makes 0.58 eV. It narrows r²SCAN's band gap by 0.29 eV, and the same change turns the 0.67 eV in HSE06 into 0.38 eV.", "The polarisations' onsets lie close together: their spread, from where one reaches 1 per μm to where all do, is 0.05 eV.", "Up to 8 eV, the mean ε₂, smoothed by 0.1 eV, has a peak of 29 at 1.4 eV.", "Light of 589 nm lies above the direct gap, so the index there is the real part of a complex one, which we haven't tested and which can change fast with the wavelength. The mean index doesn't rise from 656 nm to 486, where it is 3.93 and 3.25, so it has no Abbe number.", "Sunlight (AM1.5G) offers 67.1 mA/cm² above the band gap of 0.38 eV, of which a film 500 nm thick on a mirror, with no reflection at its front, absorbs 63.4 by direct transitions. With only the radiative loss of a perfect absorber with that gap, a film's efficiency would be 8.2%.", "Without the coupling, by the same functional and shift, absorption would reach 1 per μm at 0.95 eV, which is 0.28 eV above its band gap of 0.67 eV; the spread between polarisations would be 0.21 eV; at 589 nm the absorption would be 73 per μm and the index 4.92; a film's efficiency would be 18.6%.", "The coupling could be strong enough here to have inverted the bands, which this crystal's symmetry wouldn't show. If it has, this isn't an ordinary insulator's spectrum.", "The remaining notes are on the crystal's structure and ground state.", "The crystal's relaxation moved far from the starting structure."]}, "run_times": {"this_property": ["r²SCAN single point, 2 runs (20 atoms): 16 s (16 k-points) and 37 s (54 k-points) on 4 vCPUs (AMD EPYC).", "r²SCAN single point with band energies, 4 runs (20 atoms, 48 k-points): from 15 s (bands at 6 k-points) to 57 s (bands at 58 k-points) on 16 vCPUs (AMD EPYC), summing to 2.1 min.", "HSE06 single point with band energies (20 atoms, 16 k-points, bands at 6 k-points): 55 s on 32 vCPUs (AMD EPYC).", "r²SCAN+SOC single point with band energies (20 atoms, 24 k-points, with a search for the band edges over many further k-points): 56 s on 16 vCPUs (AMD EPYC).", "r²SCAN+SOC ground state and band symmetries (20 atoms, 4×4×4 k-mesh): 11 min on 16 vCPUs (AMD EPYC).", "r²SCAN+SOC single point with independent-particle optics (20 atoms, 54 k-points, 432-point k-mesh for the optics, 542 bands): 16 min on 16 vCPUs (AMD EPYC).", "r²SCAN single point with independent-particle optics (20 atoms, 54 k-points, 432-point k-mesh for the optics, 271 bands): 3.5 min on 16 vCPUs (AMD EPYC).", "r²SCAN single point with independent-particle optics (20 atoms, 54 k-points, 271 bands, k·p interpolation between the k-points): 4.2 min on 4 vCPUs (AMD EPYC).", "Together these used 9.7 vCPU-hours."]}}